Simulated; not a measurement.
{"series": "Core levels after adsorption of compounds of C on hydroxylated monoclinic HfO₂(-111), with 2.3 terminal OH and 2.3 bridging OH per nm²", "what_changes": "the ligands", "about": "These values are gathered from the members' own records, and the series may have further members that aren't given here. A pair of members is compared in the methods that have both. The methods disagree on it if two put it in opposite orders, each by more than any stated margin, and it's otherwise too close to tell if one is within that margin. Signs are counted likewise. A percentage is null where the mean size is within the margin. Agreement between methods doesn't show that they're right.", "quantities": [{"quantity": "F 1s binding energy from the clean face's vacuum level, in eV", "methods_and_checks": ["Plane-wave PAW DFT in VASP 6.6.1, as the difference of total energies with and without a core hole, corrected on a surface for the hole's periodic images. Each functional takes the same structure, which r²SCAN+rVV10 in our DFT code relaxed, mostly from a learned potential's proposal. Each element's binding energies are tied to one measured line, so the functionals' agreement on their size shows little, and it's their changes between members that test them. The runs have a frozen core, and on our test molecules r²SCAN's 2p shifts of Al, Si, P and S were on average 6 to 7% larger than all-electron PySCF's, by up to 0.6 eV, and some metals' were off by as large a share or more. A small shift whose initial- and final-state parts nearly cancel can be off by a larger one. A member with unlike atoms of an element gives the sort that its note names. Unless the quantity names an element, that atom can be of another element from one member to the next, as the one that binds comes first. Outside metals each face has its own zero, its vacuum level, so a change of binding energy between faces includes that of their potentials, and spectra wouldn't show it as it stands. Members can differ in their site and coverage, and their own records have the known errors."], "members": [{"member": "CH3F", "note": "1s of F in CH3F, bonded to C, and to Hf of the surface; its sort is unchecked against measurements", "r²SCAN": 692.51, "HSE06": 692.48, "PBEsol": 692.51}, {"member": "CH2F2", "note": "1s of F in CH2F2, bonded to C, and to Hf of the surface; its sort is unchecked against measurements", "r²SCAN": 693.0, "HSE06": 692.98, "PBEsol": 692.94}, {"member": "CHF3", "note": "1s of F in CHF3, bonded to C, and to Hf of the surface; its sort is unchecked against measurements", "r²SCAN": 693.37, "HSE06": 693.37, "PBEsol": 693.26}, {"member": "CF4", "note": "1s of F in CF4, bonded to C, and to Hf of the surface; its sort is unchecked against measurements", "r²SCAN": 694.43, "HSE06": 694.45, "PBEsol": 694.26}], "agreement": {"margin": 0.1, "all methods": {"on_each_member's_sign": {"agree": 4, "disagree": 0}, "on_each_pair's_order": {"agree": 6, "disagree": 0}}, "HSE06 against r²SCAN": {"on_each_member's_sign": {"agree": 4, "disagree": 0}, "on_each_pair's_order": {"agree": 6, "disagree": 0}, "mean_difference": -0.0075, "mean_absolute_difference_as_percent_of_the_mean_size": 0.0, "mean_absolute_difference_in_changes_between_members_as_percent_of_their_mean_size": 2.8}, "PBEsol against r²SCAN": {"on_each_member's_sign": {"agree": 4, "disagree": 0}, "on_each_pair's_order": {"agree": 6, "disagree": 0}, "mean_difference": -0.085, "mean_absolute_difference_as_percent_of_the_mean_size": 0.0, "mean_absolute_difference_in_changes_between_members_as_percent_of_their_mean_size": 9.1}}}, {"quantity": "shift of the named atom's line from the free molecule's, in eV", "methods_and_checks": ["Plane-wave PAW DFT in VASP 6.6.1, as the difference of total energies with and without a core hole, corrected on a surface for the hole's periodic images. Each functional takes the same structure, which r²SCAN+rVV10 in our DFT code relaxed, mostly from a learned potential's proposal. Each element's binding energies are tied to one measured line, so the functionals' agreement on their size shows little, and it's their changes between members that test them. The runs have a frozen core, and on our test molecules r²SCAN's 2p shifts of Al, Si, P and S were on average 6 to 7% larger than all-electron PySCF's, by up to 0.6 eV, and some metals' were off by as large a share or more. A small shift whose initial- and final-state parts nearly cancel can be off by a larger one. A member with unlike atoms of an element gives the sort that its note names. Unless the quantity names an element, that atom can be of another element from one member to the next, as the one that binds comes first. Outside metals each face has its own zero, its vacuum level, so a change of binding energy between faces includes that of their potentials, and spectra wouldn't show it as it stands. Members can differ in their site and coverage, and their own records have the known errors."], "members": [{"member": "CH3F", "note": "1s of F in CH3F, bonded to C, and to Hf of the surface; counted from free CH3F's F bonded to C; its sort is unchecked against measurements", "r²SCAN": -0.33, "HSE06": -0.33, "PBEsol": -0.45}, {"member": "CH2F2", "note": "1s of F in CH2F2, bonded to C, and to Hf of the surface; counted from free CH2F2's F bonded to C; its sort is unchecked against measurements", "r²SCAN": -0.72, "HSE06": -0.72, "PBEsol": -0.82}, {"member": "CHF3", "note": "1s of F in CHF3, bonded to C, and to Hf of the surface; counted from free CHF3's F bonded to C; its sort is unchecked against measurements", "r²SCAN": -1.19, "HSE06": -1.2, "PBEsol": -1.29}, {"member": "CF4", "note": "1s of F in CF4, bonded to C, and to Hf of the surface; counted from free CF4's F bonded to C; its sort is unchecked against measurements", "r²SCAN": -0.96, "HSE06": -0.97, "PBEsol": -1.07}], "agreement": {"margin": 0.1, "all methods": {"on_each_member's_sign": {"agree": 4, "disagree": 0}, "on_each_pair's_order": {"agree": 6, "disagree": 0}}, "HSE06 against r²SCAN": {"on_each_member's_sign": {"agree": 4, "disagree": 0}, "on_each_pair's_order": {"agree": 6, "disagree": 0}, "mean_difference": -0.005, "mean_absolute_difference_as_percent_of_the_mean_size": 0.6, "mean_absolute_difference_in_changes_between_members_as_percent_of_their_mean_size": 1.4}, "PBEsol against r²SCAN": {"on_each_member's_sign": {"agree": 4, "disagree": 0}, "on_each_pair's_order": {"agree": 6, "disagree": 0}, "mean_difference": -0.108, "mean_absolute_difference_as_percent_of_the_mean_size": 13.4, "mean_absolute_difference_in_changes_between_members_as_percent_of_their_mean_size": 2.5}}}, {"quantity": "C 1s binding energy from the clean face's vacuum level, in eV", "methods_and_checks": ["Plane-wave PAW DFT in VASP 6.6.1, as the difference of total energies with and without a core hole, corrected on a surface for the hole's periodic images. Each functional takes the same structure, which r²SCAN+rVV10 in our DFT code relaxed, mostly from a learned potential's proposal. Each element's binding energies are tied to one measured line, so the functionals' agreement on their size shows little, and it's their changes between members that test them. The runs have a frozen core, and on our test molecules r²SCAN's 2p shifts of Al, Si, P and S were on average 6 to 7% larger than all-electron PySCF's, by up to 0.6 eV, and some metals' were off by as large a share or more. A small shift whose initial- and final-state parts nearly cancel can be off by a larger one. A member with unlike atoms of an element gives the sort that its note names. Unless the quantity names an element, that atom can be of another element from one member to the next, as the one that binds comes first. Outside metals each face has its own zero, its vacuum level, so a change of binding energy between faces includes that of their potentials, and spectra wouldn't show it as it stands. Members can differ in their site and coverage, and their own records have the known errors."], "members": [{"member": "CH3F", "note": "1s of C in CH3F, bonded to 3 H and F; its own record has a doubt; its sort is unchecked against measurements. Its energy was slow to settle, probably as electrons drifted into a level that the hole pulls down, so every functional's value may include some or all of that transfer.", "HSE06": 292.62, "PBEsol": 292.33}, {"member": "CH2F2", "note": "1s of C in CH2F2, bonded to 2 H and 2 F; its own record has a doubt; its sort is unchecked against measurements. Its energy was slow to settle, probably as electrons drifted into a level that the hole pulls down, so every functional's value may include some or all of that transfer.", "HSE06": 295.35, "PBEsol": 294.95}, {"member": "CHF3", "note": "1s of C in CHF3, bonded to H and 3 F; its own record has a doubt; its sort is unchecked against measurements. Its energy was slow to settle, probably as electrons drifted into a level that the hole pulls down, so every functional's value may include some or all of that transfer.", "r²SCAN": 297.68, "HSE06": 297.9, "PBEsol": 297.37}, {"member": "CF4", "note": "1s of C in CF4, bonded to 4 F; its own record has a doubt; its sort is unchecked against measurements. Its energy was slow to settle, probably as electrons drifted into a level that the hole pulls down, so every functional's value may include some or all of that transfer.", "HSE06": 301.26, "PBEsol": 300.54}]}, {"quantity": "shift from the substrate's own line, of a surface atom that the species has changed, in eV", "methods_and_checks": ["Plane-wave PAW DFT in VASP 6.6.1, as the difference of total energies with and without a core hole, corrected on a surface for the hole's periodic images. Each functional takes the same structure, which r²SCAN+rVV10 in our DFT code relaxed, mostly from a learned potential's proposal. Each element's binding energies are tied to one measured line, so the functionals' agreement on their size shows little, and it's their changes between members that test them. The runs have a frozen core, and on our test molecules r²SCAN's 2p shifts of Al, Si, P and S were on average 6 to 7% larger than all-electron PySCF's, by up to 0.6 eV, and some metals' were off by as large a share or more. A small shift whose initial- and final-state parts nearly cancel can be off by a larger one. A member with unlike atoms of an element gives the sort that its note names. Unless the quantity names an element, that atom can be of another element from one member to the next, as the one that binds comes first. Outside metals each face has its own zero, its vacuum level, so a change of binding energy between faces includes that of their potentials, and spectra wouldn't show it as it stands. Members can differ in their site and coverage, and their own records have the known errors."], "members": [{"member": "CH3F", "note": "4f7/2 of surface Hf bonded to 6 O, and to F of the species; its sort is unchecked against measurements", "r²SCAN": 0.26, "HSE06": 0.28, "PBEsol": 0.26}, {"member": "CH2F2", "note": "4f7/2 of surface Hf bonded to 6 O, and to F of the species; its sort is unchecked against measurements", "r²SCAN": 0.23, "HSE06": 0.25, "PBEsol": 0.23}, {"member": "CHF3", "note": "4f7/2 of surface Hf bonded to 6 O, and to F of the species; its sort is unchecked against measurements", "r²SCAN": 0.24, "HSE06": 0.27, "PBEsol": 0.24}, {"member": "CF4", "note": "4f7/2 of surface Hf bonded to 6 O, and to F of the species; its sort is unchecked against measurements", "r²SCAN": 0.21, "HSE06": 0.24, "PBEsol": 0.22}], "agreement": {"margin": 0.1, "all methods": {"on_each_member's_sign": {"agree": 4, "disagree": 0}, "on_each_pair's_order": {"agree": 0, "disagree": 0, "too_close_to_tell": 6}}, "HSE06 against r²SCAN": {"on_each_member's_sign": {"agree": 4, "disagree": 0}, "on_each_pair's_order": {"agree": 0, "disagree": 0, "too_close_to_tell": 6}, "mean_difference": 0.025, "mean_absolute_difference_as_percent_of_the_mean_size": 10.6, "mean_absolute_difference_in_changes_between_members_as_percent_of_their_mean_size": null}, "PBEsol against r²SCAN": {"on_each_member's_sign": {"agree": 4, "disagree": 0}, "on_each_pair's_order": {"agree": 0, "disagree": 0, "too_close_to_tell": 6}, "mean_difference": 0.0025, "mean_absolute_difference_as_percent_of_the_mean_size": 1.1, "mean_absolute_difference_in_changes_between_members_as_percent_of_their_mean_size": null}}}]}